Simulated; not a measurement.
{"formula": "Sb2S3", "space_group": "P2_1/m", "property": "surface energy and band edges", "of": {"face": "(2 1 -1)", "termination": "Sb2S3, with Sb2S3 at 0.57 Å beneath it as cut"}, "method": {"name": "r²SCAN+rVV10 on a slab, with HSE06 for the band edges that are marked so", "program": "dft", "known_error": "In our tests on ten faces, ionisation energies were on average 0.4 eV off in HSE06 and 0.8 in r²SCAN, and up to 1.1 and 1.7 too low (MgO), and seven faces' affinities 0.3 and 0.4 eV off on average, and up to 0.9 and 1.2; the surface energy is untested."}, "notes": ["Layers, chains or molecules can stay where the learned potential left them, with forces under the limit, so the outer atoms' moves are unsure.", "The cut breaks 8.4 Sb–S (2.70 to 2.79 Å) bonds per nm², for the two new faces together.", "The slab is bare and stoichiometric. A learned potential (PET-OMat) chose its cut and starting positions, from which r²SCAN+rVV10 relaxed it, with its middle held. A reconstruction may have been missed.", "The values leave out spin–orbit coupling.", "The remaining notes are on the crystal's structure and ground state.", "Without spin–orbit coupling, a narrow gap in r²SCAN+rVV10 of a compound of Sb, Te, Hg or Tl can be too wide as well as too narrow."], "caution": "Some of these results are doubtful; see the notes after them.", "values": {"surface_energy_J_per_m2": 0.29, "ionisation_energy_eV": 5.19, "electron_affinity_eV": 4.11, "ionisation_energy_hse06_eV": 5.36, "electron_affinity_hse06_eV": 3.9, "gap_at_face_eV": 1.07, "tensile_surface_stress_averaged_over_directions_N_per_m": -0.3, "outer_atoms_move_out_from_slab_middle_A": {"S": {"least": -0.07, "greatest": 0.38}, "Sb": -0.07}}, "structure": {"cell": {"a": 7.884, "b": 3.828, "c": 8.368, "beta": 93.94}, "sites": [["Sb", "2e", 0.0416, 0.25, 0.199], ["Sb", "2e", 0.597, 0.25, 0.3232], ["S", "2e", 0.1519, 0.25, 0.6528], ["S", "2e", 0.6405, 0.25, 0.6173], ["S", "2e", 0.8145, 0.25, 0.975]], "relaxed_in": "r²SCAN+rVV10", "starting_structure": "a calculated one from the Alexandria database", "slab": {"atoms": 70, "thickness_A": 18.5, "surface_cell": {"a": 9.2, "b": 10.99, "gamma": 70.4}}}, "ground_state": {"method": "r²SCAN+rVV10", "program": "dft", "energy_above_hull_meV_per_atom": 56, "magnetic_order": "none"}, "notes_on_the_results": {"notes": ["The surface stress isn't converged with thickness: a thinner slab gives 0.0 N/m.", "The remaining notes are on the crystal's structure and ground state.", "The crystal lies 56 meV per atom above another structure of this formula, one from the Materials Project in space group Pnma, whose strongest bonds, judged by their lengths, form chains."]}, "run_times": {"this_property": ["The learned potential PET-OMat, first guess at the structure, which DFT may not use (10 atoms): 9 s on 4 vCPUs (Intel Xeon).", "The learned potential PET-OMat, screening and relaxations of candidate slabs, 3 runs (at most 128 atoms): from 57 s (1 face) to 4.0 min (13 faces) on 16 vCPUs (AMD EPYC), summing to 6.1 min.", "r²SCAN+rVV10 relaxation in a fixed cell, 8 runs (cell with vacuum): from 26 s (30 atoms, 10 k-points, 7 steps) to 64 s (70 atoms, 4 k-points, 9 steps) on 16 vCPUs (AMD EPYC), summing to 5.3 min.", "r²SCAN+rVV10 single point, 12 runs (cell with vacuum): from 11 s (30 atoms, 12 k-points) to 39 s (70 atoms, 6 k-points) on 16 vCPUs, summing to 4.3 min.", "r²SCAN+rVV10 single point, 3 runs (10 atoms): from 7 s (60 k-points) to 10 s (63 k-points) on 4 vCPUs (AMD EPYC), summing to 27 s.", "r²SCAN+rVV10 single point with band energies, 4 runs (cell with vacuum): from 31 s (40 atoms, 12 k-points, bands at 21 k-points) to 68 s (70 atoms, 6 k-points, bands at 14 k-points) on 16 vCPUs (AMD EPYC), summing to 3.4 min.", "r²SCAN+rVV10 single point with band energies, 2 runs (10 atoms, bands at 1 k-point): 7 s (36 k-points) and 9 s (72 k-points) on 4 vCPUs (AMD EPYC).", "HSE06 single point with band energies (10 atoms, 72 k-points, bands at 7 k-points): 25 s on 16 vCPUs (AMD EPYC).", "HSE06 single point, 4 runs (cell with vacuum): from 5.9 min (30 atoms, 8 k-points) to 89 min (50 atoms, 4 k-points) on 16 vCPUs (AMD EPYC), summing to 2.3 h.", "Together these used 41 vCPU-hours.", "These runs were for 4 cuts of its faces together."]}}